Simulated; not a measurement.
{"formula": "YbBO3", "space_group": "R-3c", "property": "relaxed structure and formation energy", "method": {"name": "r²SCAN", "program": "our DFT code", "known_error": "On oxides and halides in our tests, it missed measured formation enthalpies by 0.07 eV per atom and volumes by 1% on average."}, "notes": ["A learned potential took the relaxation's first steps, and DFT finished it. No distortion of lower symmetry was looked for, except any that an order of spins or orbitals brings, so the crystal may be unstable against one.", "The values with spin–orbit coupling rest on a further run, with no atom moved and the spins started along c. All the others leave it out. In our tests on six compounds, our DFT code and VASP differed by 0.01 eV per atom on average in the coupling's effect on the formation energy.", "The hull is built from a list of measured and predicted phases of these elements, in the same method. Most of those were relaxed by a learned potential and then loosely by DFT, which in a few left the potential's cell as it was.", "The measured crystal that matches it was made under high pressure, and may be only metastable at normal pressure.", "The formation energy is relative to fcc Yb, α-rhombohedral B and O₂ molecules.", "A real form can lie above another if it is made at high pressure or temperature. DFT can also misrank two forms, as r²SCAN puts rutile above anatase, and hcp Co above bcc.", "r²SCAN binds trivalent Yb too weakly, by about 0.6 eV for each Yb atom beyond its usual error, and divalent YbCl₂ by 0.4, in our tests against measurement. It also puts Yb's filled 4f levels too high, which narrows the gap of a compound of divalent Yb or closes it.", "Its gap is called direct or indirect in the zone of the magnetic cell, which is twice as large as the crystal's primitive cell and folds its bands.", "Beside the open 4f shell of trivalent Ce, Eu or Yb, the gap in r²SCAN usually opens at the 4f levels, and was 4 to 8 times too narrow in our tests on five oxides.", "r²SCAN can choose the wrong magnetic order, or give one to a crystal that really has none."], "caution": "Some of these results are doubtful; see the notes after them.", "structure": {"cell": {"a": 4.923, "c": 16.308}, "sites": [["Yb", "6b", 0, 0, 0], ["B", "6a", 0, 0, 0.25], ["O", "18e", 0.2798, 0, 0.25]], "relaxed_in": "r²SCAN", "before_relaxation": {"source": "a calculated one from the Materials Project", "space_group": "R-3c", "cell": {"a": 5.035, "c": 17.232}, "sites": [["Yb", "6b", 0, 0, 0], ["B", "6a", 0, 0, 0.25], ["O", "18e", 0.2717, 0, 0.25]]}}, "values": {"formation_energy_eV_per_atom": -3.116, "energy_above_hull_meV_per_atom": 35, "cohesive_energy_eV_per_atom": 6.46, "band_gap_eV": 0.78, "gap_is_direct": false, "least_direct_gap_eV": 0.81, "density_g_per_cm3": 6.75, "volume_Å3_per_atom": 11.41, "magnetic_order": "antiferromagnetic", "kind_of_order_is_decided_in_this_method": false, "net_moment_μB_per_formula_unit": 0.0, "formation_energy_with_spin_orbit_eV_per_atom": -3.14, "band_gap_with_spin_orbit_eV": 0.7, "dimensions_of_bonding": 3, "is_polar": false, "nearest_neighbours_Å": {"B–O": 1.38, "Yb–O": 2.25}, "neighbours": {"Yb": "6 O at 2.25 Å [YbO₆ octahedron]", "B": "3 O at 1.38 Å", "O": "1 B at 1.38 Å and 2 Yb at 2.25 Å"}, "shortest_distances_of_other_pairs_Å": {"Yb–Yb": 3.93}, "lowest_mixture_of_other_formulas": [{"formula": "Yb3B5O12", "space_group": "Pmna", "share_of_atoms": 0.8, "formation_energy_eV_per_atom": -2.999, "structure_is_from": "the Materials Project"}, {"formula": "Yb2O3", "space_group": "Ia-3", "share_of_atoms": 0.2, "formation_energy_eV_per_atom": -3.469, "structure_is_from": "the Materials Project"}], "energy_above_that_mixture_meV_per_atom": -23}, "measured": ["Measured at an unlisted temperature: a = 4.921 Å and c = 16.305 Å (Huppertz, Zeitschrift für Naturforschung B 56, 697, 2001; COD 7209473). That crystal was made under high pressure. The relaxed volume is 0.1% larger. In the measured cell, the relaxed fractional coordinates put every atom within 0.01 Å of its measured place.", "Measured on YbBO3 (P63/mcm): volume 10.53 Å³/atom (diffraction)."], "notes_on_the_results": {"notes": ["Through its 6 O, Yb shares corners with 6 Yb (Yb–O–Yb 122°) and 6 B. Through its 3 O, B shares corners with 6 Yb.", "The crystal lies 35 meV per atom above another structure of this formula, one built by analogy with a form of ErBO₃, in space group C2/c. That structure has a formation energy of −3.151 eV per atom and 10.5 Å³ per atom, and is listed with 30 atoms in its primitive cell. On its own mesh of k-points, that structure's gap is 0.8 eV in r²SCAN (a full calculation may find another magnetic order, and a gap that differs by about 1 eV).", "The relaxed crystal is itself among the listed phases, one from the Materials Project, and the Materials Project or the COD lists a sample in its space group.", "The magnetic order is undecided, since the lowest states are too close to rank with confidence.", "The gap depends on the order: in r²SCAN and on the same k-points, another state, with a net moment of 1.0 μB per formula unit, has a gap that is 0.16 eV narrower.", "In its magnetic order, a distortion strains the crystal by up to 1.0% and shifts atoms by up to 0.02 Å, which is averaged out in the structure that is given."]}, "run_times": {"relaxation_and_ground_state": ["Our DFT code, r²SCAN single point, 10 runs: from 6 s (10 atoms, 245 k-points, light settings) to 37 s (10 atoms, 196 k-points, spin-polarised, light settings) on 4 vCPUs (AMD EPYC), summing to 4.0 min.", "Our DFT code, r²SCAN single point, 15 runs (spin-polarised): from 25 s (10 atoms, 800 k-points) to 4.1 min (20 atoms, 216 k-points) on 16 vCPUs (AMD EPYC), summing to 27 min.", "Our DFT code, r²SCAN relaxation, 4 runs (spin-polarised): from 65 s (10 atoms, 320 k-points, 8 steps) to 4.2 min (40 atoms, 40 k-points, 6 steps) on 16 vCPUs (AMD EPYC), summing to 12 min.", "Our DFT code, r²SCAN relaxation, with its SCF unconverged (20 atoms, 80 k-points, spin-polarised, 1 step): 79 s on 16 vCPUs (AMD EPYC).", "Our DFT code, r²SCAN single point with band energies, 3 runs (20 atoms, spin-polarised): from 1.9 min (60 k-points, bands at 15 k-points) to 4.8 min (216 k-points, bands at 36 k-points) on 16 vCPUs (AMD EPYC), summing to 12 min.", "Our DFT code, r²SCAN+SOC single point with band energies (20 atoms, 60 k-points, bands at 15 k-points): 6.1 min on 16 vCPUs (AMD EPYC).", "Together these used 16 vCPU-hours."]}}